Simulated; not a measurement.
{"formula": "MgHgS2", "space_group": "R3m", "property": "large polarons", "method": {"name": "r²SCAN, by Fröhlich's model and Feynman's solution of it, from the band masses, the Born charges and the vibrations at Γ", "program": "dft", "known_error": "In our tests on six simple semiconductors and halides, the electrons' coupling lay within 20% of the value that follows from measurements in five (listed by Devreese, arXiv:cond-mat/0004497) and was half of it in CuCl (whose measured phonon we took from memory), and holes, edges of d or f bands and compounds of Pb, Bi or Po weren't tested."}, "notes": ["Spin–orbit coupling is left out. Where an edge is made of the levels of Hg, other than s levels, it can change that carrier's mass severalfold, and the other values change with the mass.", "Masses are in electron masses, at the polar phonons' energy from each band edge, and α is the Fröhlich coupling. The model leaves out short-range forces, which can trap a carrier whatever its α."], "caution": "Some of these results are doubtful; see the notes after them.", "values": {"electron_frohlich_coupling": 0.759, "electron_polaron_binding_meV": 22, "electron_polaron_mass_m_e": 0.17, "hole_frohlich_coupling": 1.73, "hole_polaron_binding_meV": 52, "hole_polaron_mass_m_e": 1.2, "mean_longitudinal_polar_phonon_meV": 29}, "structure": {"cell": {"a": 4.107, "c": 19.958}, "sites": [["Mg", "3a", 0, 0, 0], ["Hg", "3a", 0, 0, 0.4967], ["S", "3a", 0, 0, 0.3685], ["S", "3a", 0, 0, 0.8772]], "relaxed_in": "r²SCAN", "starting_structure": "a calculated one from the Alexandria database"}, "ground_state": {"method": "r²SCAN", "program": "dft", "energy_above_hull_meV_per_atom": 40, "magnetic_order": "none"}, "notes_on_the_results": {"notes": ["ε∞ is 5.82 and ε₀ is 11.8, and 1/ε∞ − 1/ε₀, as a mean over directions, is 0.0863. The longitudinal polar modes that screen most lie between 6 and 47 meV. One mean stands for them only roughly.", "Electrons, at Γ: the conductivity mass is 0.14, and α uses ⟨√m⟩² = 0.15. Summed over the polar modes, α is 0.76, and with a mean phonon of 29 meV the length √(ħ/2mω) is 30.1 Å. The polaron is bound by 22.1 meV, and its mass is 0.17.", "Holes, at Γ: the conductivity mass is 0.81, and α uses ⟨√m⟩² = 0.79, over 2 bands. Summed over the polar modes, α is 1.73, and with a mean phonon of 29 meV the length √(ħ/2mω) is 12.8 Å. The polaron is bound by 52.4 meV, and its mass is 1.2. With the band's anisotropy, the coupling is taken to add to the polaron's mass as α = 2.06 would in a round band. The bands' mixing, which is left out, would make the polaron heavier. By direction and band, the masses run from about 0.14 to 7.2 or more, so one mass stands for them only roughly.", "With so narrow a calculated gap, ε∞ and a light band's mass can be far off, and the polarons' values with them.", "The remaining notes are on the crystal's structure and ground state.", "Another structure of this formula, one from Alexandria in space group Pna2_1, lies 5 meV per atom below the crystal.", "Without spin–orbit coupling, a narrow gap in r²SCAN of a compound of Sb, Te, Hg or Tl can be too wide as well as too narrow."]}, "run_times": {"this_property": ["r²SCAN DFPT Γ-point phonons, permittivity and Born charges with their ground state (4 atoms, 256 k-points, 864-point k-mesh for the density and further k-points of its own for the field's response): 31 s on 16 vCPUs (AMD EPYC).", "r²SCAN single point with band energies (4 atoms, 108 k-points, bands at 56 k-points): 9 s on 4 vCPUs (AMD EPYC).", "Together these used 8.9 vCPU-minutes."]}}